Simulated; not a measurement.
{"material": "amorphous SiO₂/largely crystalline HfO₂ with an oxide layer of 75% Ti and 25% Y", "family": "dipole layers between amorphous silica and largely crystalline hafnia", "design": {"dopant": "Ti", "codopant": "Y", "share": 25}, "added_cations_1e14_per_cm2": {"Ti": 5.44, "Y": 1.81}, "method": "Learned potentials made this structure. NEP89 quenched the two films, and PET-MAD relaxed them, and then, with every mass set to 25 u, melted the middle of the stack at 5000 K, held it at 3200 K for 4.5 ps, cooled it to 1400 K in 9 ps and then to 100 K, and relaxed it. r²SCAN at 500 eV (PAW, Γ point, dipole correction) then relaxed it for up to 12 steps, towards 0.12 eV/Å. Atoms tagged 0 stayed where the potentials put them, and those tagged 2 moved as one body. The undoped stacks' and crystalline oxides' values were calculated beforehand in the DFT code, with the same PAW files. A threshold shift is the vacuum step of a blank, which is the same stack with a layer of HfO₂, less this stack's.", "check_against_measurements": "This method missed its check: for six elements, differences between mean shifts were 0.32 V off, where 0.25 was allowed and predicting no change gives 0.44. That supports a large change's direction, and not its size. The other quantities are unchecked. Measured with Ti alone, in other stacks: about +0.25 V for 1 nm of its oxide (Maeng et al., Applied Physics Letters 96, 082905, 2010). Measured with Y alone, in other stacks: −0.14 V for 0.1 nm of its oxide, and −0.22 V for 0.7 nm (Zheng et al., IEEE Transactions on Electron Devices, 2022).", "limits": "There is no silicon channel, gate metal or fixed charge, and the layer was put at the interface by hand. The potentials have no explicit long-range electrostatics. PET-MAD's energies favour large dipoles more than r²SCAN's do, so it probably exaggerates differences between layers. The slab's free faces can set its gap. The melt's height is fixed by an assumed volume for each oxide, which the added thickness mostly repeats.", "note": "This is one small glass. Its step scatters from glass to glass by 0.6 to 1.2 V, depending on the layer, so only the mean of many is a prediction. A state's shares are as the DFT code divides it among the atoms, and another division would give other shares.", "zero_of_the_shifts": "The blank only adds HfO₂ to HfO₂, which should shift nothing, yet its vacuum step lies 0.26 ± 0.05 V from that of the stack with no layer, for an unknown cause. So the zero of these shifts is unsure by about that much, and those from the blank were mostly more negative than the measured ones. This layer's mean shift is negative from the blank and positive from the stack with no layer, so the calculation doesn't show which way it moves a threshold.", "threshold_shift_of_all_cells_V": {"mean": -0.105, "standard_error": 0.063, "cells": 127, "mean_from_the_stack_with_no_layer": 0.158}, "r2SCAN": {"vacuum_step_hafnia_less_silica_eV": -1.412, "slab_gap_eV": 3.492, "highest_filled_state_shares": {"O": 0.94, "Si": 0.01, "Hf": 0.04, "Y": 0.0, "Ti": 0.01}, "lowest_empty_state_shares": {"O": 0.22, "Si": 0.0, "Hf": 0.06, "Y": 0.02, "Ti": 0.7}, "threshold_shift_V": -0.233, "largest_force_left_eV_per_angstrom": 0.063, "dopants": {"Ti": {"effective_coordination_number": 4.45, "oxygen_bond_angstrom": 1.869, "share_of_its_oxygens_on_Si": 0.11, "share_of_its_oxygens_on_Hf": 0.78}, "Y": {"effective_coordination_number": 4.56, "oxygen_bond_angstrom": 2.226, "share_of_its_oxygens_on_Si": 0.0, "share_of_its_oxygens_on_Hf": 0.7}}, "Si_O_Si_bridges": 46, "oxygens_on_one_Si": 4, "O_O_bonds": 0}, "structure_from_the_learned_potentials": {"cell_angstrom": [10.5, 10.5, 29.0], "elements": "O Si Si O O Si Si O O Si O O Si O O O O O Si O O O O O O O O O Si O O Si O O O Si Si O O O Si O O O Si O O Si O O Si Si Si O Si O O O O Si O O Si Si Si O Si Si O O O O O O Hf O Hf Hf O O O O Hf Hf O Hf O O O O O O Hf Hf O O Hf Hf O O Hf O O Hf Hf O O O O Hf Hf O O Hf O O Hf O O O O O Hf O O Hf O Hf O Hf O O O O Hf O O O Hf O O O O Hf O O O Y Ti O Ti Ti Y O Ti O Ti O O O Ti O O O O O O", "tags": "01110100000101101000111101010101000000001111011110100011100101011101100111221122212122111222121122112212222111121121112212121211122222121122112111111111111111111111111", "positions_angstrom": [[0.079, 10.281, 7.698], [7.618, 3.012, 11.794], [7.088, 5.701, 10.815], [1.221, 3.534, 9.847], [1.404, 2.57, 7.495], [6.71, 3.298, 9.133], [5.028, 10.358, 7.063], [2.867, 2.865, 5.384], [10.083, 4.404, 7.718], [9.795, 4.608, 6.107], [2.537, 8.238, 8.467], [7.815, 2.658, 10.183], [1.362, 2.436, 5.873], [9.12, 9.098, 11.71], [4.643, 0.471, 11.031], [9.0, 10.304, 5.539], [8.018, 6.996, 10.541], [5.268, 10.115, 8.642], [1.043, 3.939, 8.294], [8.203, 4.44, 5.755], [8.628, 9.127, 9.118], [5.725, 6.279, 11.454], [8.765, 2.448, 12.799], [0.761, 9.029, 10.089], [4.459, 1.349, 6.759], [0.893, 10.082, 12.478], [0.972, 0.906, 5.483], [4.49, 8.291, 10.247], [0.024, 10.211, 6.061], [1.781, 4.807, 12.049], [4.045, 9.175, 6.53], [4.822, 2.098, 11.085], [6.815, 3.069, 7.539], [0.403, 8.743, 5.54], [2.076, 5.134, 7.9], [9.358, 0.05, 8.751], [3.682, 5.298, 8.121], [0.218, 3.483, 5.346], [10.279, 6.094, 5.657], [7.656, 1.917, 5.42], [4.352, 6.778, 10.788], [0.892, 7.249, 12.898], [1.435, 5.002, 17.975], [3.358, 2.751, 11.391], [0.621, 7.326, 6.28], [3.944, 5.628, 9.693], [7.726, 4.647, 11.864], [5.243, 9.71, 10.196], [6.695, 9.387, 10.837], [2.228, 7.192, 6.069], [10.463, 9.903, 11.177], [4.264, 2.882, 6.23], [7.805, 0.562, 6.284], [8.265, 0.832, 7.83], [10.28, 2.739, 13.444], [5.303, 2.643, 9.629], [6.779, 4.91, 9.421], [6.435, 10.212, 6.28], [4.238, 3.925, 7.488], [1.693, 6.381, 11.777], [4.31, 6.599, 7.368], [1.163, 6.573, 10.237], [3.308, 7.849, 7.078], [1.833, 3.357, 11.347], [1.134, 7.79, 9.147], [9.903, 0.621, 10.19], [7.058, 3.302, 5.968], [8.071, 8.609, 10.547], [3.218, 6.904, 11.908], [5.545, 3.432, 5.351], [0.199, 7.421, 7.864], [6.061, 2.513, 12.122], [6.958, 7.17, 19.561], [1.648, 3.845, 20.17], [4.169, 3.783, 22.128], [0.287, 3.786, 23.603], [5.737, 9.06, 19.46], [4.419, 9.465, 15.656], [5.584, 5.538, 21.645], [3.055, 5.533, 21.84], [2.729, 0.282, 23.651], [1.442, 6.637, 16.023], [6.832, 2.032, 23.228], [0.181, 5.432, 19.556], [8.306, 5.533, 21.84], [6.833, 9.031, 23.229], [2.64, 3.855, 15.793], [2.233, 8.949, 18.047], [9.68, 3.584, 19.854], [7.978, 7.281, 23.652], [5.538, 3.786, 23.6], [5.582, 2.036, 21.643], [3.137, 0.326, 18.339], [1.584, 9.03, 23.23], [6.946, 0.272, 19.767], [0.147, 9.456, 15.157], [1.583, 5.532, 23.231], [4.17, 7.283, 22.13], [9.058, 5.7, 18.311], [6.383, 5.452, 17.441], [1.583, 2.032, 23.228], [0.288, 0.286, 23.602], [4.354, 7.503, 16.587], [9.42, 3.783, 22.128], [9.42, 7.284, 22.129], [0.287, 7.287, 23.605], [0.333, 2.037, 21.645], [10.428, 1.035, 17.62], [1.682, 0.206, 19.79], [8.056, 4.011, 17.63], [5.57, 5.598, 19.424], [3.056, 9.032, 21.84], [9.746, 8.899, 18.071], [0.874, 4.682, 15.832], [7.979, 0.282, 23.651], [0.146, 1.673, 14.649], [8.496, 0.131, 18.362], [4.377, 3.734, 19.986], [2.728, 7.28, 23.653], [3.055, 2.034, 21.839], [8.052, 7.2, 16.382], [8.305, 9.033, 21.84], [2.594, 6.929, 17.597], [2.729, 3.782, 23.654], [2.261, 2.22, 18.332], [9.419, 0.284, 22.127], [9.791, 3.794, 16.752], [6.01, 2.121, 19.574], [7.652, 2.024, 18.158], [4.168, 0.284, 22.128], [5.537, 0.287, 23.601], [0.334, 5.537, 21.646], [8.305, 2.034, 21.838], [5.537, 7.286, 23.604], [0.713, 8.878, 19.521], [0.334, 9.036, 21.644], [6.831, 3.188, 15.985], [6.177, 8.597, 15.068], [6.834, 5.532, 23.23], [5.584, 9.036, 21.646], [4.471, 7.376, 19.898], [7.957, 0.35, 16.282], [7.979, 3.782, 23.653], [0.529, 1.966, 19.553], [3.933, 5.293, 18.046], [6.881, 3.977, 19.501], [9.668, 0.382, 20.012], [4.733, 4.133, 16.107], [1.314, 8.817, 13.779], [9.658, 7.344, 20.029], [2.806, 3.873, 18.844], [6.447, 1.505, 16.457], [8.35, 9.002, 15.335], [7.265, 9.006, 18.051], [0.717, 0.61, 15.992], [5.289, 0.768, 15.305], [8.421, 7.448, 18.418], [4.416, 0.315, 19.976], [4.797, 9.794, 17.681], [0.828, 2.445, 12.219], [6.11, 6.874, 16.028], [2.98, 9.011, 14.3], [10.494, 4.195, 14.08], [5.032, 2.093, 17.762], [1.576, 7.025, 19.441], [5.618, 5.689, 14.894], [2.501, 0.411, 16.27]]}, "structure_after_r2SCAN": {"cell_angstrom": [10.5, 10.5, 29.0], "elements": "O Si Si O O Si Si O O Si O O Si O O O O O Si O O O O O O O O O Si O O Si O O O Si Si O O O Si O O O Si O O Si O O Si Si Si O Si O O O O Si O O Si Si Si O Si Si O O O O O O Hf O Hf Hf O O O O Hf Hf O Hf O O O O O O Hf Hf O O Hf Hf O O Hf O O Hf Hf O O O O Hf Hf O O Hf O O Hf O O O O O Hf O O Hf O Hf O Hf O O O O Hf O O O Hf O O O O Hf O O O Y Ti O Ti Ti Y O Ti O Ti O O O Ti O O O O O O", "tags": "01110100000101101000111101010101000000001111011110100011100101011101100111221122212122111222121122112212222111121121112212121211122222121122112111111111111111111111111", "positions_angstrom": [[0.079, 10.281, 7.698], [7.438, 2.995, 11.71], [6.971, 5.697, 10.786], [1.158, 3.528, 9.835], [1.404, 2.57, 7.495], [6.566, 3.299, 9.101], [5.028, 10.358, 7.063], [2.867, 2.865, 5.384], [10.083, 4.404, 7.718], [9.795, 4.608, 6.107], [2.537, 8.238, 8.467], [7.664, 2.639, 10.12], [1.362, 2.436, 5.873], [9.052, 9.037, 11.662], [4.557, 0.433, 11.008], [9.0, 10.304, 5.539], [7.916, 6.972, 10.466], [5.268, 10.115, 8.642], [1.043, 3.939, 8.294], [8.203, 4.44, 5.755], [8.605, 9.123, 9.083], [5.646, 6.296, 11.483], [8.551, 2.32, 12.643], [0.74, 8.994, 10.098], [4.459, 1.349, 6.759], [0.764, 10.013, 12.504], [0.972, 0.906, 5.483], [4.428, 8.284, 10.257], [0.024, 10.211, 6.061], [1.738, 4.755, 12.047], [4.045, 9.175, 6.53], [4.686, 2.06, 11.028], [6.815, 3.069, 7.539], [0.403, 8.743, 5.54], [2.076, 5.134, 7.9], [9.358, 0.05, 8.751], [3.682, 5.298, 8.121], [0.218, 3.483, 5.346], [10.279, 6.094, 5.657], [7.656, 1.917, 5.42], [4.27, 6.778, 10.807], [0.639, 7.123, 12.748], [0.83, 5.065, 17.667], [3.225, 2.669, 11.379], [0.621, 7.326, 6.28], [3.904, 5.627, 9.698], [7.601, 4.62, 11.815], [5.194, 9.69, 10.185], [6.652, 9.375, 10.818], [2.228, 7.192, 6.069], [10.403, 9.854, 11.168], [4.264, 2.882, 6.23], [7.805, 0.562, 6.284], [8.265, 0.832, 7.83], [10.021, 2.726, 13.256], [5.159, 2.617, 9.573], [6.614, 4.907, 9.402], [6.435, 10.212, 6.28], [4.238, 3.925, 7.488], [1.6, 6.318, 11.723], [4.31, 6.599, 7.368], [1.14, 6.512, 10.167], [3.308, 7.849, 7.078], [1.727, 3.313, 11.334], [1.133, 7.775, 9.139], [9.877, 0.595, 10.199], [7.058, 3.302, 5.968], [8.013, 8.582, 10.486], [3.102, 6.892, 11.895], [5.545, 3.432, 5.351], [0.199, 7.421, 7.864], [5.896, 2.516, 12.054], [6.284, 7.139, 19.228], [0.97, 3.813, 19.801], [3.465, 3.747, 21.78], [-0.417, 3.75, 23.254], [5.093, 9.014, 19.123], [3.991, 9.442, 15.393], [4.88, 5.502, 21.297], [2.351, 5.497, 21.492], [2.025, 0.246, 23.302], [0.937, 6.726, 15.73], [6.129, 1.996, 22.88], [-0.454, 5.427, 19.226], [7.602, 5.497, 21.492], [6.13, 8.995, 22.88], [2.049, 3.863, 15.596], [1.589, 8.946, 17.758], [9.001, 3.545, 19.435], [7.274, 7.245, 23.304], [4.834, 3.75, 23.252], [4.878, 2.0, 21.294], [2.488, 0.296, 18.035], [0.88, 8.994, 22.881], [6.294, 0.225, 19.434], [-0.404, 9.396, 14.947], [0.88, 5.496, 22.882], [3.466, 7.247, 21.781], [8.415, 5.676, 18.03], [5.786, 5.37, 17.124], [0.879, 1.996, 22.88], [-0.416, 0.25, 23.253], [3.872, 7.478, 16.394], [8.717, 3.747, 21.78], [8.716, 7.248, 21.78], [-0.417, 7.251, 23.256], [-0.371, 2.001, 21.296], [9.802, 1.005, 17.349], [1.04, 0.195, 19.497], [7.504, 3.966, 17.356], [4.94, 5.549, 19.09], [2.352, 8.996, 21.492], [9.095, 8.862, 17.697], [0.328, 4.752, 15.566], [7.275, 0.245, 23.302], [-0.224, 1.712, 14.498], [7.85, 0.098, 18.044], [3.696, 3.678, 19.641], [2.024, 7.244, 23.304], [2.351, 1.998, 21.491], [7.481, 7.108, 16.102], [7.601, 8.997, 21.492], [2.045, 6.95, 17.369], [2.026, 3.746, 23.305], [1.618, 2.186, 17.991], [8.715, 0.248, 21.779], [9.209, 3.844, 16.417], [5.355, 2.079, 19.232], [7.032, 1.983, 17.843], [3.465, 0.247, 21.779], [4.833, 0.251, 23.253], [-0.369, 5.501, 21.297], [7.602, 1.998, 21.49], [4.833, 7.25, 23.255], [0.036, 8.889, 19.196], [-0.37, 9.0, 21.296], [6.318, 3.187, 15.649], [5.674, 8.533, 14.778], [6.13, 5.496, 22.881], [4.88, 9.0, 21.297], [3.777, 7.343, 19.518], [7.403, 0.322, 15.958], [7.276, 3.746, 23.304], [-0.107, 1.936, 19.219], [3.324, 5.254, 17.735], [6.221, 3.931, 19.208], [9.028, 0.303, 19.68], [4.156, 4.075, 15.828], [0.905, 8.636, 13.755], [8.982, 7.347, 19.689], [2.164, 3.847, 18.482], [5.922, 1.52, 16.102], [7.839, 8.929, 15.105], [6.625, 8.967, 17.698], [0.164, 0.529, 15.764], [4.764, 0.756, 14.966], [7.773, 7.423, 18.092], [3.767, 0.305, 19.645], [4.183, 9.809, 17.392], [0.668, 2.41, 12.141], [5.539, 6.802, 15.726], [2.579, 8.792, 14.166], [10.104, 4.236, 13.768], [4.453, 2.122, 17.386], [0.91, 7.037, 19.156], [5.002, 5.637, 14.591], [1.94, 0.356, 15.979]]}, "run_times": ["melt and quench of 2 cells with the learned potential PET-MAD, 64 runs (167 atoms): 3,027 to 7,310 s each on 4 vCPUs (AMD EPYC, Intel Xeon).", "r²SCAN relaxation, 128 runs (167 atoms): 113 to 884 s each on 16 vCPUs (AMD EPYC, Intel Xeon).", "HSE06 single point, 4 runs (167 atoms): 478 to 940 s each on 16 vCPUs (AMD EPYC, Intel Xeon)."]}